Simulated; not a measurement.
{"material": "amorphous Nb₅₀Ti₅₀ oxide", "family": "optical oxide films and glasses", "design": {"base": "Ti", "second": "Nb", "second_percent": 50, "third": null, "third_percent": 0, "fourth": null, "fourth_percent": 0}, "nominal_atomic_percent": {"Nb": 15.38, "O": 69.23, "Ti": 15.38}, "method": "One cell of this glass, which learned potentials quenched from the melt and DFT then relaxed. One cell's values scatter about the glass's. Springs kept the hot anions from pairing. So fast a quench leaves more disorder than a real glass has, and the composition may really crystallise or unmix. VASP then calculated the cells in r²SCAN+rVV10 at one k-point, without spin. A cell counts as relaxed if no force is over 0.15 eV/Å. A learned potential proposes how the ions follow a strain or a field, and directions in which it slides are pinned. That can leave one cell's modulus a fifth too high. The moduli are Voigt's averages, an upper bound. Neighbours are counted within 1.32 times the cation's usual distance to its three nearest anions, and their means are over the cations. The mean bond length averages each kind of bond's median. The formation energy is from the elements' crystals and molecules, whose runs had their own cutoff and k-meshes, with no correction. The electrons' responses are plain r²SCAN's. The spectrum is of independent electrons on a finer mesh, with the empty bands raised by HSE06's shift. Tauc's line is fitted where α is 30,000 to 200,000 per cm, and no gap is given where it ends well below the cells' lowest transitions. The index is at 633 nm, from ε∞ in a finite field, with that spectrum's dispersion.", "check_against_measurements": {"summary": "Against measurements on dense films and bulk glasses of oxides and oxynitrides, this method's mean error, and its root-mean-square error in a change, were: density 1% low and 5% (45 cases); Young's modulus 18% low and 21% (29 cases); index 1% high and 3% (34 cases); dielectric constant κ 3% low and 37% (76 cases); Tauc gap 13% low and 23% (31 cases, and 1 with no value). Over amorphous materials of all sorts, they were 1% high and 2% for 50 bond lengths, and 1% high and 13% for 53 coordination numbers. No formation energy or thermal conductivity was compared.", "properties": {"density": {"bar": "met", "least_change_taken_as_resolved": "12%"}, "Young's modulus": {"bar": "missed, with an error in a change of 21% (23% among films), against a bar of 11% and 64% for predicting no change", "least_change_taken_as_resolved": "26%"}, "refractive index": {"bar": "missed, with an error in a change of 4.1% among films, against a bar of 3.5% and 19% for predicting no change", "least_change_taken_as_resolved": "7%"}, "dielectric constant κ": {"bar": "missed, with an error in a change of 37% (45% among films), against a bar of 15% and 90% for predicting no change", "least_change_taken_as_resolved": "57%"}, "Tauc gap": {"bar": "missed, with an error in a change of 23%, against a bar of 9% and 39% for predicting no change", "least_change_taken_as_resolved": "26%"}, "mean bond length": {"bar": "missed, with an error in a change of 2.7% among films, against a bar of 2% and 22% for predicting no change", "least_change_taken_as_resolved": "4%"}, "mean coordination number": {"bar": "missed, with an error in a change of 13% (15% among films), against a bar of 10% and 69% for predicting no change", "least_change_taken_as_resolved": "17%"}}}, "atoms_in_the_cell": {"Nb": 16, "O": 72, "Ti": 16}, "density_g_per_cm3": 3.988, "youngs_modulus_gpa": 87.23, "mean_coordination": 5.469, "mean_bond_length_angstrom": 1.943, "formation_energy_ev_per_atom": -3.046, "static_dielectric_constant": 22.433, "refractive_index": 2.236, "tauc_gap_ev": 4.186, "bulk_modulus_gpa": 61.458, "shear_modulus_gpa": 34.521, "electronic_dielectric_constant": 4.724, "hse06_gap_between_levels_at_gamma_ev": 4.226, "failures": [], "structure_from_the_learned_potential": {"cubic_cell_side_angstrom": 11.171, "positions_angstrom": {"Nb": [[5.297, 10.015, 0.483], [7.971, 5.941, 3.986], [11.003, 1.192, 3.235], [2.148, 8.866, 0.946], [2.4, 0.358, 6.854], [0.248, 4.09, 1.195], [2.012, 0.961, 1.143], [3.576, 5.741, 0.512], [9.014, 10.281, 10.852], [0.196, 9.58, 5.527], [7.511, 5.794, 9.02], [9.302, 2.853, 5.239], [6.553, 4.911, 0.686], [6.836, 9.099, 8.091], [8.556, 2.592, 10.62], [3.284, 8.13, 8.895]], "O": [[5.1, 5.865, 1.771], [8.913, 1.063, 6.32], [5.269, 3.226, 4.77], [3.986, 6.355, 4.373], [3.548, 10.566, 1.561], [4.704, 4.242, 11.121], [4.169, 4.89, 6.68], [7.615, 2.248, 9.015], [3.81, 8.947, 10.814], [9.227, 5.057, 8.424], [3.541, 2.091, 1.197], [0.628, 7.811, 5.188], [11.128, 0.759, 1.464], [3.216, 10.4, 8.518], [0.819, 10.254, 7.27], [6.747, 2.927, 0.611], [9.817, 3.228, 0.77], [6.34, 4.862, 8.092], [0.351, 4.59, 10.192], [6.603, 7.431, 3.592], [7.557, 5.25, 2.148], [10.706, 5.701, 1.735], [1.294, 2.407, 11.165], [0.504, 3.11, 2.73], [1.903, 0.875, 3.025], [4.016, 8.921, 3.924], [9.622, 9.615, 6.031], [6.765, 5.488, 5.287], [0.011, 6.616, 7.581], [10.92, 10.627, 4.014], [4.548, 1.604, 9.684], [1.488, 1.126, 8.587], [7.05, 9.327, 6.226], [0.795, 7.664, 0.561], [5.134, 8.327, 8.248], [5.569, 8.758, 1.892], [8.729, 4.171, 4.039], [10.482, 4.301, 5.944], [0.054, 2.093, 5.217], [5.604, 2.343, 7.102], [9.239, 1.686, 3.656], [6.749, 0.783, 5.263], [1.516, 8.66, 9.345], [2.096, 10.548, 5.228], [7.802, 3.327, 6.354], [10.549, 10.698, 9.724], [4.349, 0.557, 3.933], [1.701, 10.649, 11.072], [8.802, 7.482, 2.308], [10.126, 2.335, 9.467], [1.564, 5.21, 5.503], [9.404, 6.605, 5.015], [1.049, 3.639, 7.839], [9.676, 6.858, 10.406], [1.646, 9.368, 2.594], [2.894, 7.449, 7.192], [6.646, 0.008, 7.839], [5.712, 10.203, 9.759], [2.473, 2.093, 6.145], [8.245, 9.534, 9.33], [8.052, 4.543, 10.563], [7.36, 9.609, 0.689], [5.683, 0.614, 0.809], [7.688, 7.4, 8.037], [6.486, 6.391, 10.589], [4.286, 0.274, 6.669], [3.263, 7.387, 1.655], [2.167, 4.824, 1.108], [7.975, 9.993, 3.639], [9.955, 9.243, 0.865], [3.267, 6.52, 9.957], [8.501, 0.847, 0.179]], "Ti": [[4.716, 7.43, 3.111], [10.169, 7.333, 0.928], [7.477, 8.744, 2.437], [5.837, 4.123, 6.256], [10.992, 6.199, 5.864], [1.045, 10.465, 9.239], [5.108, 1.485, 5.28], [8.055, 10.569, 5.351], [1.102, 3.441, 6.091], [5.009, 2.223, 0.174], [4.9, 0.251, 8.572], [7.378, 1.695, 7.293], [3.171, 6.102, 5.932], [10.618, 5.829, 9.168], [3.171, 10.45, 3.53], [0.664, 2.707, 9.408]]}}, "structure_relaxed_by_dft": {"cubic_cell_side_angstrom": 11.233, "positions_angstrom": {"Nb": [[5.311, 10.078, 0.505], [8.014, 5.971, 3.993], [11.06, 1.189, 3.259], [2.172, 8.91, 0.981], [2.404, 0.392, 6.909], [0.264, 4.108, 1.171], [1.997, 0.959, 1.138], [3.596, 5.778, 0.507], [9.052, 10.348, 10.934], [0.226, 9.64, 5.577], [7.545, 5.815, 9.087], [9.358, 2.876, 5.241], [6.573, 4.913, 0.707], [6.882, 9.193, 8.147], [8.6, 2.607, 10.674], [3.304, 8.223, 8.949]], "O": [[5.117, 5.903, 1.776], [8.987, 1.046, 6.387], [5.362, 3.21, 4.767], [4.009, 6.432, 4.421], [3.565, 10.621, 1.59], [4.726, 4.251, 11.221], [4.18, 4.858, 6.669], [7.687, 2.252, 9.052], [3.823, 9.028, 10.891], [9.265, 5.084, 8.501], [3.528, 2.087, 1.137], [0.641, 7.861, 5.263], [11.186, 0.745, 1.483], [3.225, 10.432, 8.572], [0.813, 10.359, 7.316], [6.772, 2.93, 0.603], [9.88, 3.269, 0.715], [6.392, 4.893, 8.11], [0.344, 4.601, 10.229], [6.636, 7.456, 3.592], [7.579, 5.232, 2.181], [10.793, 5.743, 1.714], [1.253, 2.413, 11.232], [0.496, 3.114, 2.697], [1.916, 0.882, 3.025], [4.038, 8.981, 3.869], [9.708, 9.663, 6.068], [6.825, 5.486, 5.294], [11.224, 6.63, 7.641], [10.999, 10.702, 4.065], [4.585, 1.615, 9.719], [1.507, 1.123, 8.666], [7.164, 9.406, 6.29], [0.784, 7.768, 0.531], [5.137, 8.508, 8.252], [5.608, 8.779, 1.877], [8.829, 4.203, 4.059], [10.538, 4.331, 5.984], [0.049, 2.137, 5.19], [5.678, 2.382, 7.101], [9.287, 1.666, 3.688], [6.839, 0.767, 5.293], [1.524, 8.717, 9.365], [2.115, 10.599, 5.282], [7.864, 3.319, 6.368], [10.612, 10.754, 9.819], [4.356, 0.542, 4.026], [1.722, 10.71, 11.135], [8.831, 7.492, 2.294], [10.186, 2.339, 9.511], [1.561, 5.253, 5.561], [9.472, 6.62, 5.013], [1.035, 3.647, 7.874], [9.723, 6.895, 10.469], [1.644, 9.429, 2.615], [2.94, 7.418, 7.291], [6.632, 0.038, 7.876], [5.768, 10.275, 9.85], [2.417, 2.101, 6.19], [8.287, 9.668, 9.376], [8.058, 4.542, 10.624], [7.389, 9.684, 0.706], [5.694, 0.625, 0.814], [7.689, 7.465, 8.182], [6.512, 6.393, 10.671], [4.29, 0.352, 6.749], [3.262, 7.408, 1.666], [2.164, 4.85, 1.057], [8.03, 10.001, 3.655], [9.974, 9.282, 0.876], [3.329, 6.612, 10.047], [8.563, 0.86, 0.186]], "Ti": [[4.749, 7.458, 3.11], [10.228, 7.363, 0.933], [7.523, 8.778, 2.423], [5.877, 4.127, 6.279], [11.052, 6.243, 5.909], [1.034, 10.535, 9.304], [5.203, 1.485, 5.317], [8.162, 10.617, 5.365], [1.077, 3.482, 6.122], [5.026, 2.227, 0.161], [4.911, 0.22, 8.647], [7.467, 1.694, 7.326], [3.194, 6.115, 5.974], [10.664, 5.862, 9.237], [3.171, 10.519, 3.57], [0.654, 2.725, 9.456]]}}, "run_times": ["melt and quench on the learned potential PET-MAD-S 1.6 (with VASP's single points, to correct its pressure), 6 runs (104 atoms): 4,145 to 6,263 s each on 4 vCPUs (AMD EPYC, Intel Xeon).", "r²SCAN+rVV10 relaxation in VASP, 6 runs (104 atoms): 454 to 1,644 s each on 16 vCPUs (AMD EPYC, Intel Xeon).", "r²SCAN response to a field in VASP, 4 runs (104 atoms): 1,837 to 4,402 s each on 16 vCPUs (AMD EPYC, Intel Xeon).", "r²SCAN response to a field in VASP (again, by damped steps, as the Born charges had missed their sum rule) (104 atoms): 4,666 s on 16 vCPUs (AMD EPYC).", "r²SCAN+rVV10 force constants in VASP, 4 runs (104 atoms): 670 to 1,038 s each on 16 vCPUs (AMD EPYC, Intel Xeon).", "r²SCAN+rVV10 elastic constants in VASP, 6 runs (104 atoms): 879 to 4,014 s each on 16 vCPUs (AMD EPYC, Intel Xeon).", "HSE06 levels in VASP, 4 runs (104 atoms): 205 to 499 s each on 16 vCPUs (AMD EPYC, Intel Xeon).", "r²SCAN optical spectrum in VASP, 4 runs (104 atoms): 530 to 1,083 s each on 16 vCPUs (AMD EPYC, Intel Xeon)."]}